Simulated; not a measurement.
{"formula": "K2PtNpO6", "space_group": "I4/mmm", "property": "band gap", "method": {"name": "HSE06, without phonons or spin–orbit coupling", "program": "dft", "known_error": "We have no test on such magnets, and in our tests on four magnetic dioxides of actinides HSE06 missed the measured gap by 0.3 eV on average."}, "notes": ["The least direct gap is taken within one spin.", "HSE06 with spin–orbit coupling isn't set up here for magnets.", "Spin–orbit coupling, which is left out, splits a partly filled f shell, and may change this gap markedly.", "Coordinates of k are in the reciprocal axes of the conventional cell.", "The remaining notes are on the crystal's structure and ground state.", "A partly filled 5f shell has several states in r²SCAN, and a calculation can end in one that is up to 0.1 eV per atom above the lowest, with another gap and another ranking of the magnetic orders.", "The ground state's moments on neptunium are the spins alone, without the orbital moments that spin–orbit coupling brings. The real moments on neptunium, and their order, may be quite different, or they may vanish.", "r²SCAN puts the filled 5f levels of neptunium too high and the empty ones too low, which can close a gap, and then makes its magnetic order unreliable.", "Without a U, r²SCAN can turn an insulating oxide or halide with moments into a metal.", "The magnetic orders were compared without spin–orbit coupling, which is strong on Pt, and can change which is lowest.", "r²SCAN can give a metal moments that are too large, or that the real one lacks, and can choose the wrong order."], "caution": "Some of these results are doubtful; see the notes after them.", "structure": {"cell": {"a": 5.713, "c": 9.814}, "sites": [["K", "4d", 0, 0.5, 0.25], ["Pt", "2a", 0, 0, 0], ["Np", "2b", 0, 0, 0.5], ["O", "4e", 0, 0, 0.3116], ["O", "8h", 0.2374, 0.2374, 0]], "relaxed_in": "r²SCAN", "starting_structure": "a calculated one from the Alexandria database"}, "values": {"band_gap_eV": 0.25, "gap_type": "indirect", "valence_top_at": "zone-boundary point k = (0.5, 0.5, 0)", "conduction_bottom_at": "zone-boundary point k = (0.5, 0, 0.5)", "least_direct_gap_eV": 0.84, "least_direct_gap_at": "zone-boundary point k = (0.5, 0.5, 0)", "band_gap_with_spin_orbit_eV": null, "sizes_of_the_largest_moments_within_atomic_spheres_μB": {"Np": 0.88, "Pt": 0.67, "O": 0.26}}, "ground_state": {"method": "r²SCAN", "program": "dft", "energy_above_hull_meV_per_atom": 115, "band_gap_eV": 0.0, "band_gap_with_spin_orbit_eV": 0.0, "magnetic_order": "ferrimagnetic"}, "notes_on_the_results": {"notes": ["Both edges belong to the minority spin.", "HSE06's state is the lower of two that were found with the d or f orbitals filled differently, by 9 meV per atom.", "HSE06 can hold up moments and open a false gap in a compound of a 4d or 5d metal that is really a metal, as many ruthenates and molybdates are.", "The remaining notes are on the crystal's structure and ground state.", "Spin–orbit coupling takes the ground state's largest spin moment from 0.48 to 0.32 μB."]}, "run_times": {"this_property": ["HSE06 single point with band energies, 3 runs (10 atoms, 5×5×5 k-mesh, spin-polarised): from 3.5 min (bands at 7 k-points) to 7.2 min (bands at 11 k-points) on 16 vCPUs (Intel Xeon), summing to 15 min.", "PBEsol+U single point, 2 runs (10 atoms, 16 k-points, spin-polarised): 9 to 40 s each on 4 vCPUs (Intel Xeon).", "PBEsol+U search for the lowest filling of the orbitals (10 atoms, 16 k-points, spin-polarised, light settings): 43 s on 4 vCPUs (Intel Xeon).", "Together these used 4.0 vCPU-hours."]}}